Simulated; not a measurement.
{"title": "SnCl₄(g) → SnCl₃* + Cl*, at the two atoms of one dimer (bare Si and bare Ge) on otherwise H-covered Si(001)-2×1", "sort": "dissociative adsorption", "process": "epitaxy on Si from the vapour, or its doping, pretreatment or contamination", "equation": "SnCl₄(g) → SnCl₃* + Cl*", "surface": "H-covered Si(001)-2×1: rows of dimers, eight to a cell. Each dangling bond bears H, except at the reacting site. The site is the two atoms of one dimer (Si and Ge), which are bare. What it costs to uncover a site isn't counted. In the equation, * marks a group on the surface.", "molecules": ["tin tetrachloride"], "series": [{"series": "dissociative adsorption, as the reaction changes (crystal: Si; face: (001)-2×1; cover of the other sites: H; at the two atoms of one dimer (bare Si and bare Ge))", "what_changes": "the reaction", "here": "SnCl₄(g) → SnCl₃* + Cl*"}, {"series": "dissociative adsorption, as the site's atoms change (reaction: SnCl₄(g) → SnCl₃* + Cl*; crystal: Si; face: (001)-2×1; cover of the other sites: H; site: the two atoms of one dimer)", "what_changes": "the site's atoms", "here": "at the two atoms of one dimer (bare Si and bare Ge)"}, {"series": "dissociative adsorption, as the site changes (reaction: SnCl₄(g) → SnCl₃* + Cl*; crystal: Si; face: (001)-2×1; cover of the other sites: H; site's atoms: Si and Ge)", "what_changes": "the site", "here": "at the two atoms of one dimer (bare Si and bare Ge)"}], "method": {"slab": "The slab has 7 atomic layers, and was built at the bulk's r²SCAN+rVV10 lattice constants. Its lowest two layers are held, as is the underside's ending of H. The top's reconstruction and cover were chosen, and weren't tested against others. For this record DFT relaxed all but the 64 held atoms of the slab's 158 (GeSi₁₁₁H₄₆), in a periodic cell of 15.37 by 15.37 Å at 90° (2.36 nm²) that is 27.5 Å high.", "dft": "Plane-wave PAW DFT in our DFT code, with a cutoff of 510 eV (around which the plane waves fade out), the single k-point (0.25, 0.25), Gaussian smearing of 0.02 eV and a dipole correction. Each gas is one molecule in a box, at the same cutoff. Structures were converged on r²SCAN+rVV10's own forces, to 0.03 eV/Å unless a doubt says otherwise, by our optimiser, in which a learned potential only chooses the next point. Each energy is then a single point with a search for lower electronic states, magnetic ones included. The values in HSE06-D3(BJ), rev-vdW-DF2, RPBE and ωB97M-V are such single points on r²SCAN+rVV10's structures, and not those methods' own minima or saddles. RPBE has no dispersion term, so can put a state that dispersion binds, as it does a large adsorbed molecule, far too high.", "search": "Paths were searched with the potential PET-MAD (PET-MAD-S 1.6, learned from r²SCAN without spin), with D3(BJ) added. From 2 choices of reacting atoms it relaxed 80 poses with the bonds half made, tried to climb from 6 of them to saddles, and drove the bonds from 10 other starts, and found 3 paths, repeats included. The choices were of these sorts: SnCl₃ goes to the Si atom and Cl to the Ge atom; SnCl₃ goes to the Ge atom and Cl to the Si atom. One of the lowest paths was then tried in DFT. A lower path, or another reaction altogether, may exist. Any barrier between the gas and the path's start wasn't searched for in DFT.", "zero_point_terms": "They are harmonic, from the vibrations of 11 atoms at and around the reacting bonds, with all the others held. Each is for r²SCAN+rVV10's own states, and needn't suit a method whose value is between others."}, "known_errors": ["This sort of step missed our check against measurements. Against 3 measured activation energies of hydrides' and HCl's sticking on Si(001) and Ge(001), with zero-point terms added and the lowest of our mechanisms for each, r²SCAN+rVV10 was off by 0.33 eV on average (98% of their mean size), and too low in each. On the same structures the error was 0.26 eV (77%) in HSE06-D3(BJ), 0.21 eV (62%) in rev-vdW-DF2, 0.19 eV (57%) in RPBE. An apparent activation energy of sticking is only a rough measure of the saddle's energy from the gas.", "In 94 random steps of this kind, a second search with two to four times the tries found a path more than 0.1 eV lower, or one with no barrier, in 6, where barriers averaged 1.0 eV. Six slower ones hadn't ended, and neither search can find a mechanism that wasn't among its routes.", "On our structures, mostly of non-metals, VASP's single points repeated 133 of r²SCAN+rVV10's barriers to 0.008 eV on average (1% of their mean size), and 159 reaction energies to 0.012 eV (1%). A finer k-mesh moved such values by under 0.01 eV on average (under 1%), and by 0.17 eV at most.", "Energies are electronic ones, extrapolated to no smearing, with no zero-point, thermal or entropy terms and no spin–orbit coupling. They hold for this slab and coverage, and the slab's size wasn't varied for this case."], "reacting_bonds": {"site_and_mechanism": "SnCl₃ goes to the Ge atom and Cl to the Si atom", "bonds_to_form": ["Sn159–Ge12", "Cl160–Si11"], "bonds_to_break": ["Sn159–Cl160"]}, "outcome": "No barrier was found along this path. DFT followed it downhill to the reacted state. It starts 0.30 eV below the reactants apart, with the gas's nearest atom 3.4 Å from one of the surface's.", "values": [{"quantity": "barrier from the path's start to its end", "definition": "No saddle was found, in r²SCAN+rVV10. The other methods didn't test that.", "eV": {"r²SCAN+rVV10": 0.0}}, {"quantity": "reaction energy", "definition": "The energy of the path's end less that of the reactants apart. It's negative where the step releases energy. The product is the minimum in which this path ends, and may not be the lowest.", "eV": {"r²SCAN+rVV10": -3.17, "HSE06-D3(BJ)": -3.43, "rev-vdW-DF2": -2.96, "RPBE": -1.98, "ωB97M-V": -3.36}, "agreement": "The slab's 4 methods with dispersion agree on the sign, and span 0.47 eV, or 15% of r²SCAN+rVV10's value. RPBE, without dispersion, has the same sign as r²SCAN+rVV10.", "zero_point_term_to_add_eV": {"r²SCAN+rVV10": 0.04}}], "notes": ["HSE06-D3(BJ)'s values are less sure, since the program warned of the surface before the step (dispersion reference change)."], "states": {"about": "All of these are r²SCAN+rVV10's, unless a key names another method. An atom's number is its place in the cell, and a bonded neighbour is any atom within about 1.3 times the sum of the covalent radii, which at a saddle can be a mere contact. Energies count from the surface before the step, with any arriving gas far away. Bader's charges are left out where their basins were doubtful, and on a slab with covalent bonds between like atoms, where their signs can mislead. Löwdin's are on another scale, and are too positive by the electrons that their orbitals miss, as their mean shows. A slab's gap and edges are those of the whole thin slab at its k-points, surface states and underside included, so they aren't the material's own. Those points omit Γ, so they can overstate even the slab's gap, and serve only to compare states. Where a molecule has no bound empty level, its LUMO is a state of its box. The dipole is the whole cell's, and is positive where its positive end is on top.", "in_order": [{"state": "the surface before the step", "is": "a minimum", "bonded_neighbours_Å": {"Si11": "Si23 2.33, Si27 2.33, Ge12 2.40", "Ge12": "Si11 2.40, Si24 2.46, Si28 2.46"}, "loewdin_charges_e": {"Si11": 0.26, "Ge12": -0.19, "mean of all atoms": 0.04}, "gap_eV": {"r²SCAN+rVV10": 1.22, "HSE06-D3(BJ)": 1.63}, "band_edges_from_the_vacuum_eV": {"r²SCAN+rVV10": {"highest_filled": -5.27, "lowest_empty": -4.05}, "HSE06-D3(BJ)": {"highest_filled": -5.46, "lowest_empty": -3.83}}, "dipole_e_Å": 0.15}, {"state": "the arriving gas", "is": "a molecule of SnCl₄", "lengths_Å": {"Sn159–Cl160": 2.29}, "bonded_neighbours_Å": {"Sn159": "Cl160 2.29, Cl163 2.30, Cl161 2.30, Cl162 2.30", "Cl160": "Sn159 2.29"}, "loewdin_charges_e": {"Sn159": 1.33, "Cl160": -0.27, "mean of all atoms": 0.05}, "homo_lumo_gap_eV": {"r²SCAN+rVV10": 4.75, "HSE06-D3(BJ)": 5.72}}, {"state": "the path's start", "is": "no minimum, but the point from which DFT's free relaxation began, as the potential's search placed it", "energy_eV": -0.3, "lengths_Å": {"Sn159–Ge12": 4.37, "Cl160–Si11": 4.18, "Sn159–Cl160": 2.3}}, {"state": "the path's end", "is": "a minimum", "energy_eV": -3.17, "lengths_Å": {"Sn159–Ge12": 2.61, "Cl160–Si11": 2.07, "Sn159–Cl160": 4.39}, "bonded_neighbours_Å": {"Si11": "Cl160 2.07, Si23 2.35, Si27 2.35, Ge12 2.45", "Ge12": "Si28 2.39, Si24 2.39, Si11 2.45, Sn159 2.61", "Sn159": "Cl163 2.33, Cl161 2.35, Cl162 2.35, Ge12 2.61", "Cl160": "Si11 2.07"}, "loewdin_charges_e": {"Si11": 0.41, "Ge12": -0.16, "Sn159": 1.03, "Cl160": -0.22, "mean of all atoms": 0.04}, "gap_eV": {"r²SCAN+rVV10": 1.96, "HSE06-D3(BJ)": 2.41}, "dipole_e_Å": -0.46}]}, "structures": {"about": "Positions in Å of the reacting groups and the atoms that hold them, with the vacuum along +z. The slab is periodic in its plane, so two bonded atoms may be printed a cell apart. The minima and saddles are r²SCAN+rVV10's.", "the path's start": "Si11 8.76 7.69 14.58; Ge12 11.03 7.69 15.37; Si23 7.78 5.73 13.77; Si24 11.42 5.82 13.82; Si27 7.78 9.64 13.77; Si28 11.43 9.56 13.82; Sn159 10.38 7.50 19.69; Cl160 8.69 6.41 18.56; Cl161 12.39 6.46 19.33; Cl162 10.47 9.71 19.06; Cl163 9.92 7.41 21.94", "the path's end": "Si11 8.33 7.69 14.95; Ge12 10.78 7.69 14.92; Si23 7.78 5.74 13.75; Si24 11.44 5.71 13.75; Si27 7.78 9.63 13.75; Si28 11.44 9.67 13.75; Sn159 11.96 7.70 17.25; Cl160 7.59 7.69 16.89; Cl161 13.40 5.85 17.44; Cl162 13.43 9.53 17.39; Cl163 10.78 7.75 19.26"}, "run_times": ["relaxations with the learned potential PET-MAD and D3(BJ) (158 atoms): 25 s on 8 vCPUs (Intel Xeon).", "r²SCAN+rVV10 relaxation in our DFT code, with the learned potential PET-MAD choosing the steps, 3 runs (158 atoms): 40 to 66 s each on 16 vCPUs (AMD EPYC).", "r²SCAN+rVV10 single point in our DFT code, with a search for lower electronic states, 5 runs (158 to 163 atoms): 86 to 234 s each on 16 vCPUs (AMD EPYC).", "search for the step's paths with the learned potential PET-MAD and D3(BJ) (163 atoms): 3,423 s on 16 vCPUs (AMD EPYC).", "r²SCAN+rVV10 relaxation of a molecule in our DFT code, with the learned potential PET-MAD choosing the steps (5 atoms): 12 s on 8 vCPUs (AMD EPYC).", "r²SCAN+rVV10 single point of a molecule in our DFT code, with a search for lower electronic states (5 atoms): 16 s on 8 vCPUs (AMD EPYC).", "r²SCAN+rVV10 search for saddles and their ends in our DFT code, with the learned potential PET-MAD choosing the steps (163 atoms): 440 s on 16 vCPUs (AMD EPYC).", "rev-vdW-DF2 single point of a molecule in our DFT code, with a search for lower electronic states (5 atoms): 15 s on 8 vCPUs (AMD EPYC).", "RPBE single point of a molecule in our DFT code, with a search for lower electronic states (5 atoms): 8 s on 8 vCPUs (AMD EPYC).", "HSE06-D3(BJ) single point of a molecule in our DFT code, with a search for lower electronic states (5 atoms): 21 s on 8 vCPUs (AMD EPYC).", "ωB97M-V single point of a molecule in our DFT code, with a search for lower electronic states (5 atoms): 60 s on 8 vCPUs (AMD EPYC).", "rev-vdW-DF2 single point in our DFT code, with a search for lower electronic states, 2 runs (158 to 163 atoms): 63 to 106 s each on 16 vCPUs (AMD EPYC).", "RPBE single point in our DFT code, with a search for lower electronic states, 2 runs (158 to 163 atoms): 65 to 82 s each on 16 vCPUs (AMD EPYC).", "HSE06-D3(BJ) single point in our DFT code, with a search for lower electronic states, 2 runs (158 to 163 atoms): 22 to 23 s each on one H200.", "ωB97M-V single point in our DFT code, with a search for lower electronic states, 2 runs (158 to 163 atoms): 78 to 79 s each on one H200.", "r²SCAN+rVV10 force constants by finite differences in our DFT code, 2 runs (158 to 163 atoms): 364 to 1,214 s each on 16 vCPUs (AMD EPYC).", "r²SCAN+rVV10 force constants by finite differences in our DFT code (5 atoms): 138 s on 8 vCPUs (AMD EPYC)."]}